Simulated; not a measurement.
{"formula": "InSb", "space_group": "Cmcm", "property": "phonon spectrum", "method": {"name": "harmonic phonons by finite displacements in r²SCAN+rVV10", "program": "The DFT code for the forces and phonopy 4.13 for the interpolation, with our own scripts for the force constants and sums", "known_error": "In our tests on crystals that r²SCAN makes metals without moments, the entropy at 298 K was typically 2% from the measured one and at worst 13% too low (13 crystals), the highest optical frequency at Γ, without any longitudinal shift, typically 4% and at worst 14% (14), and the zone's boundary wasn't tested."}, "notes": ["The force constants are from frozen waves at 6 distinct wavevectors, on a superlattice that is at least 8 Å across. The softest waves were calculated again with more k-points.", "The electrons are smeared by 0.15 eV, which weakens any anomaly that comes from the Fermi surface.", "The sums over the modes are given whether or not the crystal survives to each temperature, and leave out anharmonicity, thermal expansion and the electrons' part.", "The k-points can move a metal's low modes far: in our tests a denser mesh raised one by half in one metal, and made a large imaginary one real in another.", "An instability that the Fermi surface causes between the calculated wavevectors could be missed, as could a weak one to a uniform strain.", "The Debye temperature is that of a Debye spectrum with the same mean frequency, and can lie far from the usual one, which rests on the sound waves.", "Wavevectors q are in the reciprocal axes of the conventional cell.", "The values leave out spin–orbit coupling.", "The remaining notes are on the crystal's structure and ground state.", "A real form can lie above another if it is made at high pressure or temperature. DFT can also misrank two forms, as r²SCAN puts rutile above anatase, and hcp Co above bcc."], "caution": "Some of these results are doubtful; see the notes after them.", "values": {"has_imaginary_modes": null, "highest_frequency_cm-1": 153, "optical_frequencies_at_gamma_cm-1": [12, 17, 17, 24, 26, 27, 30, 30, 32, 34, 51, 53, 54, 57, 62, 70, 79, 93, 97, 98, 100, 105, 105, 121, 124, 126, 127, 128, 130, 133, 134, 146, 153], "frequencies_at_zone_boundary_cm-1": {"q = (0, 0, 1/2)": [7, 7, 13, 13, 15, 15, 24, 24, 30, 30, 32, 32, 37, 37, 52, 52, 64, 64, 76, 76, 96, 96, 99, 99, 103, 103, 122, 122, 126, 126, 129, 129, 132, 132, 149, 149], "q = (1/2, 1/2, 0)": [30, 36, 45, 49, 50, 60, 61, 62, 77, 78, 81, 85, 86, 86, 90, 92, 93, 93, 95, 96, 97, 99, 100, 102, 103, 107, 112, 114, 116, 116, 119, 123, 124, 124, 147, 149], "q = (1, 0, 0)": [31, 32, 32, 34, 34, 37, 41, 42, 42, 43, 43, 47, 47, 48, 49, 55, 55, 72, 74, 85, 110, 113, 115, 120, 121, 122, 123, 124, 141, 142, 144, 144, 147, 147, 147, 150], "q = (1, 0, 1/2)": [31, 31, 35, 35, 39, 39, 40, 40, 42, 42, 46, 46, 47, 47, 48, 48, 66, 66, 81, 81, 113, 113, 117, 117, 123, 123, 123, 123, 142, 142, 144, 144, 147, 147, 148, 148], "q = (1/2, 1/2, 1/2)": [34, 34, 46, 46, 56, 56, 61, 61, 79, 79, 82, 82, 87, 87, 89, 89, 95, 95, 96, 96, 97, 97, 102, 102, 105, 105, 112, 112, 116, 116, 122, 122, 124, 124, 148, 148]}, "dispersion_cm-1": {"(ζ, 0, 0)": {"ζ = 0": [0, 0, 0, 12, 17, 17, 24, 26, 27, 30, 30, 32, 34, 51, 53, 54, 57, 62, 70, 79, 93, 97, 98, 100, 105, 105, 121, 124, 126, 127, 128, 130, 133, 134, 146, 153], "ζ = 1/2*": [24, 42, 45, 46, 47, 51, 52, 53, 55, 56, 61, 68, 75, 78, 93, 93, 93, 98, 99, 99, 109, 110, 111, 112, 113, 113, 114, 115, 117, 119, 121, 122, 122, 126, 148, 150], "ζ = 1": [31, 32, 32, 34, 34, 37, 41, 42, 42, 43, 43, 47, 47, 48, 49, 55, 55, 72, 74, 85, 110, 113, 115, 120, 121, 122, 123, 124, 141, 142, 144, 144, 147, 147, 147, 150]}, "(0, ζ, 0)": {"ζ = 0": [0, 0, 0, 12, 17, 17, 24, 26, 27, 30, 30, 32, 34, 51, 53, 54, 57, 62, 70, 79, 93, 97, 98, 100, 105, 105, 121, 124, 126, 127, 128, 130, 133, 134, 146, 153], "ζ = 1/2*": [20, 27, 32, 36, 36, 38, 40, 42, 44, 45, 46, 50, 55, 61, 69, 73, 75, 78, 80, 84, 86, 87, 89, 92, 103, 105, 121, 122, 134, 136, 136, 137, 139, 141, 147, 149], "ζ = 1": [31, 32, 32, 34, 34, 37, 41, 42, 42, 43, 43, 47, 47, 48, 49, 55, 55, 72, 74, 85, 110, 113, 115, 120, 121, 122, 123, 124, 141, 142, 144, 144, 147, 147, 147, 150]}, "(0, 0, ζ)": {"ζ = 0": [0, 0, 0, 12, 17, 17, 24, 26, 27, 30, 30, 32, 34, 51, 53, 54, 57, 62, 70, 79, 93, 97, 98, 100, 105, 105, 121, 124, 126, 127, 128, 130, 133, 134, 146, 153], "ζ = 1/4*": [2, 8, 10, 12, 15, 18, 20, 27, 29, 30, 31, 32, 34, 45, 52, 53, 60, 63, 72, 78, 94, 97, 98, 100, 104, 104, 121, 123, 126, 126, 128, 130, 132, 134, 147, 152], "ζ = 1/2": [7, 7, 13, 13, 15, 15, 24, 24, 30, 30, 32, 32, 37, 37, 52, 52, 64, 64, 76, 76, 96, 96, 99, 99, 103, 103, 122, 122, 126, 126, 129, 129, 132, 132, 149, 149]}}, "density_of_states": {"bin_width_cm-1": 10, "percent_of_modes": [0, 1, 2, 7, 11, 11, 7, 8, 7, 7, 7, 8, 12, 5, 6, 1]}, "mean_frequency_cm-1": 86, "mean_frequency_by_element_cm-1": {"In": 81, "Sb": 92}, "debye_temperature_of_the_mean_frequency_K": 166, "widest_gap_cm-1": 0, "zero_point_energy_meV_per_atom": 16.0, "vibrational_free_energy_meV_per_atom": {"50 K": 14, "100 K": 5, "200 K": -29, "298 K": -75, "600 K": -261, "1000 K": -567}, "vibrational_entropy_J_per_K_mol_atoms": {"50 K": 10.9, "100 K": 24.0, "200 K": 40.0, "298 K": 49.7, "600 K": 67.0, "1000 K": 79.7}, "isochoric_heat_capacity_J_per_K_mol_atoms": {"50 K": 15.3, "100 K": 21.6, "200 K": 24.0, "298 K": 24.5, "600 K": 24.8, "1000 K": 24.9}, "isochoric_specific_heat_at_298_K_J_per_g_K": 0.207, "mean_on_site_force_constant_N_per_m": {"In": 52, "Sb": 71}, "rms_displacement_along_one_axis_at_298_K_Å": null, "rms_displacement_along_one_axis_at_0_K_Å": null, "rms_displacement_by_axis_at_298_K_Å": null}, "measured": ["Measured on InSb (F-43m): Debye temperature 200 K (calorimetric, limit at 0 K).", "Measured on InSb (F-43m): Debye temperature 208 K (from elastic constants).", "Measured on InSb (F-43m): heat capacity 49.2 J/(mol K).", "Measured on InSb (F-43m): heat capacity 49.5 J/(mol K), or 24.8 J/(K·mol of atoms) (298.15 K).", "Measured on InSb (zinc blende, F-43m): highest zone-centre phonon 180 cm⁻¹ (Raman spectroscopy).", "Measured on InSb (F-43m): highest zone-centre phonon 184.8 cm⁻¹.", "Measured on InSb (F-43m): standard entropy 86.2 J/(mol K), or 43.1 J/(K·mol of atoms) (298.15 K, evaluated compilation).", "Measured on InSb (F-43m): standard entropy 86.2 J/(mol K) (298.15 K).", "Measured on InSb (F-43m): standard entropy 87.7 J/(mol K), or 43.9 J/(K·mol of atoms) (298 K)."], "structure": {"cell": {"a": 6.008, "b": 6.187, "c": 18.036}, "sites": [["In", "4c", 0, 0.0574, 0.25], ["In", "8f", 0, 0.4291, 0.0891], ["Sb", "4c", 0, 0.5546, 0.25], ["Sb", "8f", 0, 0.0707, 0.576]], "relaxed_in": "r²SCAN+rVV10", "starting_structure": "a calculated one from the Materials Project"}, "ground_state": {"method": "r²SCAN+rVV10", "program": "dft", "energy_above_hull_meV_per_atom": 136, "magnetic_order": "none"}, "notes_on_the_results": {"notes": ["No mode is imaginary at the wavevectors that were calculated. Between them the interpolation dips to 4i cm⁻¹ in a few modes, which is probably its own error.", "The zone's boundary is listed only where a wave doubles the cell. The softest mode there has 52% of its kinetic energy on In and 48% on Sb.", "The spectrum has no gap wider than 6 cm⁻¹.", "The displacements are unsettled and may be far off, and the sums at 50 to 200 K are less sure than the rest, since they rest on the longest waves, which the interpolation makes too soft.", "A mode at Γ or on the zone's boundary is too soft, beside the calculation's noise, to be sure of its frequency or that it's real.", "The dispersion's lines are in the reciprocal axes of the conventional cell, and run from Γ up to the wave that doubles the primitive cell. A point with * is interpolated, which is least sure for the lowest branches, and can make a real mode imaginary. On a superlattice under 10 Å across, a low mode with * can be off by half or more, as one was in our test of HfVGe. Here the interpolation may well make the lowest modes too soft.", "The remaining notes are on the crystal's structure and ground state.", "The crystal lies 136 meV per atom above another structure of this formula, a measured one (COD 9008853) in space group F-43m."]}, "run_times": {"this_property": ["r²SCAN+rVV10 single point, 57 runs: from 12 s (12 atoms, 192 k-points) to 4.2 min (24 atoms, 256 k-points) on 16 vCPUs (AMD EPYC), summing to 62 min.", "phonopy, phonon spectrum and thermal properties from given force constants (12 atoms): 2 s on 4 vCPUs (AMD EPYC).", "phonopy, phonon density of states from given force constants (12 atoms): 2 s on 4 vCPUs (AMD EPYC).", "phonopy, phonon dispersion from given force constants (12 atoms): 2 s on 4 vCPUs (AMD EPYC).", "Together these used 17 vCPU-hours."]}}